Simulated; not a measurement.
{"formula": "LaIr2GeAs", "space_group": "P4/nmm", "property": "orbital make-up of the electronic states", "method": {"name": "r²SCAN, with Löwdin's projections of the states", "program": "our DFT code", "known_error": "In our tests on 61 crystals, our DFT code and VASP agreed within 0.05 eV on a centre and 1 point on a share nine times in ten, but another choice of orbitals often changes a share by 10 to 60% of itself, and typically moves a centre by 0.1 eV, or by 0.3 for an early metal's d and 0.7 for a metal's p."}, "notes": ["Our DFT code projects the states on free atoms' orbitals, made orthogonal by Löwdin's method, and our own script averages over energy, so counts and shares are approximate.", "A shell's centre is the mean energy of the middle 80% of its filled states, over all its element's atoms, and its marks are the means around their 10% and 90% points. Its count includes its share of the bonds, so a formally empty shell has one too.", "Energies are from the Fermi level, and states are counted down to −12 eV, or −17 for La 5d, Ge 4s, Ge 4p, As 4s and As 4p. A shell may have gaps between its marks, so its centre is a mean and needn't be a level. Weight in a distant band can pull a mark far out, and the centre too.", "Densities of states are of both spins, and are converged to about 5%, except beside narrow peaks and in dips. Those at the Fermi level are averaged over about 0.1 eV, so beside a steep edge they take in its tail.", "The rest of the states lies in shells that aren't named, such as most elements' outer s, or in no orbital, as between the atoms. Most metals' empty p shells aren't projected on, so their neighbours' counts and shares take in part of that weight.", "The d shell of La is wide enough to take in part of the neighbours' states, so its weight in the filled states and at the Fermi level can be too high.", "The f shell of La is empty in the free atom, so its count is mixed in from other states, and its weight in the filled states and at the Fermi level depends much on the projection.", "These states are calculated without spin–orbit coupling, which would split Ir 5d."], "values": {"filled_shells": {"La 5d": {"electrons_per_atom": 2.2, "centre_eV": -3.02, "lower_mark_eV": -8.8, "upper_mark_eV": -0.5}, "La 4f": {"electrons_per_atom": 0.2, "centre_eV": -2.06, "lower_mark_eV": -5.3, "upper_mark_eV": -0.4}, "Ir 5d": {"electrons_per_atom": 8.0, "centre_eV": -3.14, "lower_mark_eV": -5.5, "upper_mark_eV": -1.4}, "Ge 4s": {"electrons_per_atom": 1.4, "centre_eV": -9.51, "lower_mark_eV": -10.5, "upper_mark_eV": -4.3}, "Ge 4p": {"electrons_per_atom": 2.8, "centre_eV": -3.98, "lower_mark_eV": -5.9, "upper_mark_eV": -1.1}, "As 4s": {"electrons_per_atom": 1.5, "centre_eV": -12.12, "lower_mark_eV": -13.5, "upper_mark_eV": -6.1}, "As 4p": {"electrons_per_atom": 3.4, "centre_eV": -4.69, "lower_mark_eV": -7.4, "upper_mark_eV": -1.0}}, "states_at_the_fermi_level_per_eV_per_atom": 0.34, "mean_states_per_eV_per_atom_in_ranges_from_the_fermi_level": {"−1.5 to 0 eV": 0.54, "−0.3 to 0 eV": 0.33, "0 to 0.3 eV": 0.34, "0 to 1.5 eV": 0.43}, "shares_at_the_fermi_level_percent": {"Ir 5d": 32, "La 5d": 28, "Ge 4p": 13, "As 4p": 11, "As 4s": 4, "La 4f": 3, "Ge 4s": 1, "the rest": 7}, "states_at_the_fermi_level_per_eV_per_atom_of_its_element": {"La 5d": 0.49, "La 4f": 0.058, "Ir 5d": 0.28, "Ge 4s": 0.021, "Ge 4p": 0.22, "As 4s": 0.065, "As 4p": 0.19}}, "structure": {"origin_choice": 2, "cell": {"a": 4.364, "c": 9.859}, "sites": [["La", "2c", 0.25, 0.25, 0.259], ["Ir", "2a", 0.75, 0.25, 0], ["Ir", "2c", 0.25, 0.25, 0.6152], ["Ge", "2c", 0.25, 0.25, 0.8689], ["As", "2b", 0.75, 0.25, 0.5]], "relaxed_in": "r²SCAN", "starting_structure": "a calculated one from the Open Quantum Materials Database"}, "ground_state": {"method": "r²SCAN", "program": "our DFT code", "energy_above_hull_meV_per_atom": 0, "magnetic_order": "none"}, "notes_on_the_results": {"notes": ["Within 1.5 eV of the Fermi level the density of states, per eV and atom and averaged over about 0.1 eV, is highest (0.86) at −1.40 eV. Within 1.5 eV of the Fermi level it is lowest (0.31) at +1.20 eV."]}, "run_times": {"this_property": ["Our DFT code, r²SCAN single point with density of states (10 atoms, 256 k-points, 1,575-point k-mesh for the density of states): 15 s on 16 vCPUs (AMD EPYC)."]}}